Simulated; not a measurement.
{"formula": "CaYO2(O2)", "space_group": "Cm", "property": "relaxed structure and formation energy", "method": {"name": "r²SCAN", "program": "dft", "known_error": "On oxides and halides in our tests, it missed measured formation enthalpies by 0.07 eV per atom and volumes by 1% on average. Its competing phases and elements may have used any of our builds. Put on one zero, their energies agreed within 0.13 meV per atom in nine of ten, but about one magnetic run in fifty ended in another state."}, "notes": ["A learned potential took the relaxation's first steps, and DFT finished it. No distortion of lower symmetry was looked for, except any that an order of spins or orbitals brings, so the crystal may be unstable against one.", "The hull is built from a list of measured and predicted phases of these elements, in the same method. Most of those were relaxed by a learned potential and then loosely by DFT, which in a few left the potential's cell as it was.", "In our tests the cohesive energies of 22 transition metals missed by 0.4 eV per atom on average, and a compound carries its elements' errors in proportion.", "A label such as O1 counts that element's sites, in the structure's order.", "The formation energy is relative to fcc Ca, hcp Y (ferromagnetic in r²SCAN, unlike the real metal; the moments lower that metal by about 40 meV per Y atom) and O₂ molecules.", "Our list of phases has no other structure of this formula, so none was compared.", "Its gap is called direct or indirect in the zone of the magnetic cell, which is twice as large as the crystal's primitive cell and folds its bands.", "Where the moments lie on non-metals, the gap in r²SCAN can be far narrower than a hybrid functional's.", "r²SCAN can choose the wrong magnetic order, or give one to a crystal that really has none."], "values": {"formation_energy_eV_per_atom": -2.592, "energy_above_hull_meV_per_atom": 104, "cohesive_energy_eV_per_atom": 5.52, "band_gap_eV": 0.55, "gap_is_direct": false, "least_direct_gap_eV": 0.67, "density_g_per_cm3": 3.84, "volume_Å3_per_atom": 13.91, "magnetic_order": "antiferromagnetic", "kind_of_order_is_decided_in_this_method": true, "net_moment_μB_per_formula_unit": 0.0, "dimensions_of_bonding": 3, "is_polar": true, "nearest_neighbours_Å": {"O–O": 1.33, "Y–O": 2.15, "Ca–O": 2.26}, "neighbours": {"Ca": "7 O at 2.26 to 2.71 Å [1 more O at 3.09 Å]", "Y": "7 O (4 at 2.15 to 2.22 and 3 at 2.53 to 2.68 Å) [1 more O at 3.10 Å]", "O1": "3 Y (1 at 2.21 and 2 at 2.22 Å) and 1 Ca at 2.47 Å", "O2": "1 Y at 2.15 Å and 3 Ca (2 at 2.26 and 1 at 2.27 Å)", "O3": "1 O at 1.33 Å, 1 Y at 2.53 Å and 2 Ca at 2.71 Å", "O4": "1 O at 1.33 Å, 1 Ca at 2.54 Å and 2 Y at 2.68 Å"}, "shortest_distances_of_other_pairs_Å": {"Ca–Y": 3.47, "Ca–Ca": 3.71, "Y–Y": 3.71}, "lowest_mixture_of_other_formulas": [{"formula": "CaO2", "space_group": "C2/c", "share_of_atoms": 0.5, "formation_energy_eV_per_atom": -2.161, "structure_is_from": "OQMD"}, {"formula": "Y2O3", "space_group": "Ia-3", "share_of_atoms": 0.417, "formation_energy_eV_per_atom": -3.871, "structure_is_from": "the Materials Project"}, {"formula": "O2", "space_group": "C2/m", "share_of_atoms": 0.083, "formation_energy_eV_per_atom": -0.028, "structure_is_from": "the Materials Project"}], "energy_above_that_mixture_meV_per_atom": 104}, "structure": {"cell": {"a": 6.779, "b": 3.711, "c": 6.678, "beta": 96.44}, "sites": [["Ca", "2a", 0, 0, 0], ["Y", "2a", 0.3694, 0, 0.4048], ["O", "2a", 0.0413, 0, 0.3717], ["O", "2a", 0.3343, 0, 0.0804], ["O", "2a", 0.598, 0, 0.7319], ["O", "2a", 0.7768, 0, 0.6678]], "relaxed_in": "r²SCAN", "before_relaxation": {"source": "a calculated one from the Alexandria database", "space_group": "Cm", "cell": {"a": 6.789, "b": 3.776, "c": 6.65, "beta": 95.57}, "sites": [["Ca", "2a", 0, 0, 0], ["Y", "2a", 0.367, 0, 0.4127], ["O", "2a", 0.0368, 0, 0.3753], ["O", "2a", 0.3351, 0, 0.0833], ["O", "2a", 0.5948, 0, 0.7459], ["O", "2a", 0.7702, 0, 0.6621]]}}, "notes_on_the_results": {"notes": ["Through its 7 O, Ca shares edges with 2 Ca and 5 Y, and corners with 4 Ca. Through its 7 O, Y shares edges with 5 Ca and 2 Y, and corners with 4 Y."]}, "run_times": {"relaxation_and_ground_state": ["The learned potential PET-MAD, first guess at the structure, which DFT may not use (6 atoms): 18 s on 4 vCPUs (Intel Xeon).", "r²SCAN single point, 18 runs: from 5 s (6 atoms, 147 k-points, light settings) to 2.2 min (24 atoms, 48 k-points, spin-polarised, light settings) on 4 vCPUs, summing to 7.5 min.", "r²SCAN relaxation, 2 runs (spin-polarised): 40 s (12 atoms, 250 k-points, 6 steps) and 90 s (6 atoms, 500 k-points, 11 steps) on 4 vCPUs (Intel Xeon 6975P-C).", "r²SCAN single point with band energies, 2 runs (12 atoms, 250 k-points, spin-polarised): 54 s (bands at 223 k-points) and 1.8 min (bands at 38 k-points) on 4 vCPUs (AMD EPYC).", "r²SCAN single point with band energies (12 atoms, 250 k-points, bands at 20 k-points, spin-polarised): 14 s on 16 vCPUs (AMD EPYC).", "Together these used 55 vCPU-minutes."]}}